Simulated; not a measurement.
{"reaction": "[Ru(H₂O)₆]³⁺ + C₄H₁₃N₃ ⇌ [Ru(C₄H₁₃N₃)(H₂O)₃]³⁺ + 3 H₂O", "what": "Binding of C₄H₁₃N₃, to give Ru(III) with 1 × diethylenetriamine, at a net charge of +3", "ligand": {"name": "diethylenetriamine", "as_a_neutral_molecule": "C₄H₁₃N₃", "SMILES_without_its_movable_protons,_and_with_its_donors_numbered": "[NH2:1]CC[NH:2]CC[NH2:3]"}, "about": "An equilibrium in water at 25 °C and infinite dilution, of the sort that decides what wet etches, cleans and polishes dissolve and keep in solution. A complex here has one central atom, and is given in its lowest form found, with whatever number of bound waters that has. Ions and ligands are crossed to fill series, so many of these species would really precipitate, polymerise or react further, or form too slowly to be seen, and none of that is considered.", "series": ["Binding of C₄H₁₃N₃, to give M(III) with 1 × diethylenetriamine, at a net charge of +3", "Binding of L, with a charge of 0, to give Ru(III) with 1 × L, at a net charge of +3", "Binding of C₄H₁₃N₃, to give Ru(III) with n × diethylenetriamine, at a net charge of +3"], "method": {"solvent": "There are two models of the water, both inside a continuum. The fuller one gives each solute 12 explicit outer waters, beyond any that are bound to its centre. The other has no outer waters. The continuum has no hydrogen bonds, and hydrates small or highly charged ions too weakly, so without outer waters a reaction that neutralises charge is often too favourable by many powers of ten.", "structures": "The learned potential OrbMol-v2, with a cheap continuum and corrections from DFT, searched the number of bound waters, the donors, the protons' places, the shape and the conformation. The lowest forms were then relaxed in B3LYP-D4 by PySCF, in C-PCM water with SMD's radii, with def2-SVP on H to F, def2-TZVP on heavier atoms (less the main groups' f functions), and diffuse functions on N, chalcogens and halogens. They were ranked by their free energy in ωB97M-V, the main method, less 8 kJ/mol for each bound water, which is our estimate of its gain from outer waters. The lowest was given outer waters, as were any close second and any likely form with one or two more bound waters, which may last only among outer ones. The lowest of those was then taken, by that method and the potential's vibrations, or by DFT's own where those were in doubt. It's used in every method. The model with no outer waters uses the form from which that cluster was begun, which needn't be its own lowest. Except under its clusters, a species is described below as it is with no outer waters.", "outer_waters": "The learned potential searched about 250 arrangements of the outer waters on that form, and B3LYP-D4 relaxed the whole of the likeliest cluster in which the solute keeps its protons and ligands. Its vibrations are from one-sided differences of DFT's forces, less the potential's estimate of their anharmonic error. A solute X has the chemical potential of X(H₂O)₁₂, less that of (H₂O)₁₂ at a twelfth of the liquid's concentration. One minimum so stands for the liquid's many arrangements. Bound waters may come off as it relaxes, which leaves more than 12 outer ones, and those further ones are subtracted at water's own chemical potential. The solute's conformation isn't searched again among the waters, so it may keep an inner hydrogen bond that they would really open. A free ligand, or an ion with only water's ligands, usually has the mean of two or three independent searches. Any CCSD(T) value with outer waters is ωB97M-V's, plus what CCSD(T) changes in the reaction without them, in which each proton is for this counted as H₃O⁺ less H₂O. There is none if a species has another form among the waters.", "free_energies": "All methods share the terms for nuclear motion: a rigid rotor with B3LYP-D4's unscaled harmonic vibrations, from differences of its forces, with Grimme's free-rotor entropy for modes under about 100 cm⁻¹. Small imaginary wavenumbers, which waters' nearly free turns often give, count as real. The terms include the spin's multiplicity and the symmetry number, which for a complex and its clusters is that of its donors on the nearest ideal polyhedron, halved if it's chiral and its ligand isn't. A linear complex has the whole molecule's, if that is larger. Other forms, conformers and orbital degeneracy aren't counted. Solutes are at 1 mol/L, and water is the pure liquid.", "energies": "Final energies are single points by PySCF, in the def2-TZVPD basis with density fitting, in SMD's continuum of water at 25 °C, with SMD18's radii for Br and I and at least 2 Å for each metal. Elements past Kr have def2's scalar-relativistic core potentials, and there is no other relativity, no spin–orbit coupling and no counterpoise correction. The second continuum is C-PCM, with 1.2 times the van der Waals radii (1.32 Å for H, and at least 2.4 Å for metals) and no surface tensions. The values in a vacuum are on the same structures. There most ions with two or more negative charges don't bind their last electrons, which only the basis holds in. Open shells are unrestricted. Several fillings of the centre's open shell were tried where its levels lie close.", "water": "With outer waters, a water molecule's chemical potential is the step from (H₂O)₁₂ to (H₂O)₁₃, by the means of about 16 searches of each. Without them, it's that of one molecule in the continuum, at 55.34 mol/L.", "properties": "Charges, spins and Wiberg's bond orders are of ωB97M-V's orbitals in SMD, in intrinsic atomic orbitals that are built on the free atoms' Hartree–Fock orbitals. The frontier levels are that calculation's too, where the lowest empty one is often a diffuse state, and the dipole is about the centre of mass.", "tests": "Of 464 species that were searched again with twice the starts, 13 came out over 14 kJ/mol lower with outer waters, which is 2.5 powers of ten in a constant, and 13 as much higher. The largest fall was 25 kJ/mol. Of 925 searches of outer waters on ions that had several, 1 ended over 25 kJ/mol above their middle one, or the lower of two. Such a stray is left out, but wouldn't be noticed in a complex with a ligand, which nearly always has only one. In 189 reactions with no outer waters, ωB97M-V/def2-QZVPPD was 2.9 kJ/mol from the main method on average (4.2% of their free energies' mean size). In 189 reactions with no outer waters, ωB97M-V by Psi4 was 0.9 kJ/mol from the main method on average (1.3% of their free energies' mean size).", "runs": "The runs below include those on rival forms, whose warnings needn't apply to the forms that are used."}, "results": [{"model": "with 12 outer waters", "equation": "[Ru(H₂O)₆]³⁺ + C₄H₁₃N₃ ⇌ [Ru(C₄H₁₃N₃)(H₂O)₃]³⁺ + 3 H₂O", "known_error": "Against 553 binding constants that were measured, or follow from measured constants, ωB97M-V's values with 12 outer waters were 2.5 powers of ten off on average (50% of their mean size), with a mean error of +1.8. The other methods' average misses were: PBE0-D3(BJ) 3.3, r²SCAN-D4 2.9, CCSD(T) 2.5 (on 131). Between like-charged cases that differ only in the ion or the ligand, the 2741 changes were off by 67% of their measured mean size, and 92% of the 1754 of a power of ten or more had the right sign. Within one oxidation state, the 2708 changes were off by 67% of their measured mean size, and 92% of the 1736 of a power of ten or more had the right sign. The check of ωB97M-V, whose marks were 2 powers of ten, 50% and 85%, was missed. For the 80 with a ligand that we class, like this one, as binding by three or more donors, the mean error was +6.2, with a standard deviation of 4.0. For the 3 with this ligand, the mean error was +4.5. Too few have this case's charges or this ion to give an error for those.", "scatter": "Independent searches of one solute's outer waters scatter by about 6 kJ/mol, which here is a standard deviation of about 1.3 in the value.", "log₁₀ K of binding": {"ωB97M-V": 29.5, "PBE0-D3(BJ)": 32.1, "r²SCAN-D4": 28.3}, "agreement": "The 3 methods agree in sign, and span 3.8, or 13% of ωB97M-V's value. They share the structures and the model of the water, whose errors aren't in that spread."}, {"model": "with no outer waters", "equation": "[Ru(H₂O)₆]³⁺ + C₄H₁₃N₃ ⇌ [Ru(C₄H₁₃N₃)(H₂O)₃]³⁺ + 3 H₂O", "known_error": "Against 553 binding constants that were measured, or follow from measured constants, ωB97M-V's values with no outer waters were 9.3 powers of ten off on average (185% of their mean size), with a mean error of +9.3. The other methods' average misses were: PBE0-D3(BJ) 10.0, r²SCAN-D4 10.1, LC-ωPBE-D3(BJ) 10.4, CCSD(T) 9.1 (on 188). Between like-charged cases that differ only in the ion or the ligand, the 2741 changes were off by 121% of their measured mean size, and 93% of the 1754 of a power of ten or more had the right sign. Within one oxidation state, the 2708 changes were off by 120% of their measured mean size, and 93% of the 1736 of a power of ten or more had the right sign. The check of ωB97M-V, whose marks were 2 powers of ten, 50% and 85%, was missed. For the 80 with a ligand that we class, like this one, as binding by three or more donors, the mean error was +16.8, with a standard deviation of 9.9. For the 3 with this ligand, the mean error was +10.7. Too few have this case's charges or this ion to give an error for those.", "log₁₀ K of binding": {"ωB97M-V": 43.0, "PBE0-D3(BJ)": 46.2, "r²SCAN-D4": 43.9, "LC-ωPBE-D3(BJ)": 46.9}, "agreement": "The 4 methods agree in sign, and span 3.9, or 9% of ωB97M-V's value. They share the structures and the model of the water, whose errors aren't in that spread.", "in_another_continuum": {"ωB97M-V in C-PCM": 50.5}}], "free_energy's_parts_kJ_per_mol": {"ωB97M-V energy in a vacuum": -381.8, "ωB97M-V SMD solvation": 170.3, "B3LYP-D4 nuclear motion, with spin and symmetry": -34.0, "total with no outer waters": -245.5, "ωB97M-V change to the model with outer waters": 77.3, "total with 12 outer waters": -168.3}, "species": [{"species": "[Ru(H₂O)₆]³⁺", "spin": "doublet", "spins_tried": ["doublet"], "ωB97M-V_⟨S²⟩": 0.752, "coordination_number": 6, "shape": "octahedral", "bonds_to_the_centre": [{"donor": "H₂O", "B3LYP-D4_lengths_Å": [2.025, 2.026, 2.033, 2.034, 2.084, 2.084], "ωB97M-V_bond_orders": [0.41, 0.41, 0.41, 0.41, 0.35, 0.35]}], "ωB97M-V_charges_e": {"Ru": 1.47, "H₂O, on average": 0.26}, "ωB97M-V_spin_on_the_centre": 0.92, "most_positive_proton": {"on": "O", "ωB97M-V_charge_e": 0.459, "B3LYP-D4_bond_length_Å": 0.975}, "ωB97M-V_levels_eV": {"highest filled": -10.667, "lowest empty": -1.834}, "ωB97M-V_dipole_D": 0.03, "ωB97M-V_SMD_solvation_energy_kJ_per_mol": -1990.6, "B3LYP-D4_zero_point_energy_kJ_per_mol": 409.2, "symmetry_number": 24, "searched": {"relaxations by the learned potential": 396, "constitutions ranked by DFT": 6, "forms that DFT began to relax": 10}, "its_clusters_with_outer_waters": [{"hydrogen_bonds_given_to_the_outer_waters": 12, "hydrogen_bonds_taken_from_them": 2, "ωB97M-V_charge_on_them_e": 0.99, "B3LYP-D4_bonds_to_the_centre_Å": {"H₂O": [2.018, 2.02, 2.039, 2.05, 2.105, 2.11]}, "ωB97M-V_chemical_potential_less_that_with_no_outer_waters_kJ_per_mol": -108.7}, {"hydrogen_bonds_given_to_the_outer_waters": 12, "hydrogen_bonds_taken_from_them": 2, "ωB97M-V_charge_on_them_e": 0.98, "B3LYP-D4_bonds_to_the_centre_Å": {"H₂O": [2.026, 2.027, 2.041, 2.057, 2.096, 2.103]}, "ωB97M-V_chemical_potential_less_that_with_no_outer_waters_kJ_per_mol": -104.3}, {"hydrogen_bonds_given_to_the_outer_waters": 12, "hydrogen_bonds_taken_from_them": 2, "ωB97M-V_charge_on_them_e": 1.02, "B3LYP-D4_bonds_to_the_centre_Å": {"H₂O": [2.021, 2.027, 2.031, 2.058, 2.094, 2.121]}, "ωB97M-V_chemical_potential_less_that_with_no_outer_waters_kJ_per_mol": -104.6}]}, {"species": "C₄H₁₃N₃", "spin": "singlet", "most_positive_proton": {"on": "N", "ωB97M-V_charge_e": 0.298, "B3LYP-D4_bond_length_Å": 1.021}, "ωB97M-V_most_negative_donor's_charge_e": -0.73, "ωB97M-V_levels_eV": {"highest filled": -8.738, "lowest empty": 1.395}, "ωB97M-V_dipole_D": 3.0, "ωB97M-V_SMD_solvation_energy_kJ_per_mol": -45.1, "B3LYP-D4_zero_point_energy_kJ_per_mol": 483.0, "symmetry_number": 1, "searched": {"relaxations by the learned potential": 176, "constitutions ranked by DFT": 1, "forms that DFT began to relax": 5}, "its_clusters_with_outer_waters": [{"hydrogen_bonds_given_to_the_outer_waters": 1, "hydrogen_bonds_taken_from_them": 3, "ωB97M-V_charge_on_them_e": -0.32, "ωB97M-V_chemical_potential_less_that_with_no_outer_waters_kJ_per_mol": 2.6}, {"hydrogen_bonds_given_to_the_outer_waters": 0, "hydrogen_bonds_taken_from_them": 3, "ωB97M-V_charge_on_them_e": -0.36, "ωB97M-V_chemical_potential_less_that_with_no_outer_waters_kJ_per_mol": -0.1}, {"hydrogen_bonds_given_to_the_outer_waters": 1, "hydrogen_bonds_taken_from_them": 3, "ωB97M-V_charge_on_them_e": -0.36, "ωB97M-V_chemical_potential_less_that_with_no_outer_waters_kJ_per_mol": -2.3}]}, {"species": "[Ru(C₄H₁₃N₃)(H₂O)₃]³⁺", "spin": "doublet", "spins_tried": ["doublet"], "ωB97M-V_⟨S²⟩": 0.754, "coordination_number": 6, "shape": "octahedral", "opposite_each_other": ["H₂O and amine N (like atom 1) of C₄H₁₃N₃", "H₂O and amine N (like atom 1) of C₄H₁₃N₃", "H₂O and amine N (like atom 2) of C₄H₁₃N₃"], "bonds_to_the_centre": [{"donor": "amine N (like atom 1) of C₄H₁₃N₃", "B3LYP-D4_lengths_Å": [2.068, 2.069], "ωB97M-V_bond_orders": [0.5, 0.5]}, {"donor": "amine N (like atom 2) of C₄H₁₃N₃", "B3LYP-D4_lengths_Å": [2.071], "ωB97M-V_bond_orders": [0.51]}, {"donor": "H₂O", "B3LYP-D4_lengths_Å": [2.11, 2.113, 2.114], "ωB97M-V_bond_orders": [0.3, 0.3, 0.3]}], "ωB97M-V_charges_e": {"Ru": 1.28, "C₄H₁₃N₃": 1.1, "H₂O, on average": 0.21}, "ωB97M-V_spin_on_the_centre": 0.99, "most_positive_proton": {"on": "O", "ωB97M-V_charge_e": 0.45, "B3LYP-D4_bond_length_Å": 0.973}, "ωB97M-V_levels_eV": {"highest filled": -10.346, "lowest empty": -1.49}, "ωB97M-V_dipole_D": 2.59, "ωB97M-V_SMD_solvation_energy_kJ_per_mol": -1773.0, "B3LYP-D4_zero_point_energy_kJ_per_mol": 711.6, "symmetry_number": 1, "searched": {"relaxations by the learned potential": 220, "constitutions ranked by DFT": 17, "forms that DFT began to relax": 9}, "other_forms": [{"form": "[Ru(C₄H₁₄N₃)(OH)(H₂O)₃]³⁺", "spin": "doublet", "shape": "octahedral", "donors": {"amine N (like atom 1) of C₄H₁₄N₃": 1, "amine N (like atom 2) of C₄H₁₄N₃": 1, "H₂O": 3, "OH": 1}, "the_ligands'_movable_protons_are_on": {"amine N (like atom 1)": 1}, "free_energy_above_it_with_no_outer_waters_kJ_per_mol": {"ωB97M-V": 17.9, "PBE0-D3(BJ)": 15.3, "r²SCAN-D4": 4.1, "LC-ωPBE-D3(BJ)": 21.7}}], "B3LYP-D4_harmonic_wavenumbers_cm⁻¹": "83 107 121 146 152 164 177 183 191 199 212 252 257 309 318 359 366 398 424 470 493 495 497 521 550 572 655 713 742 767 777 786 796 888 894 916 992 1004 1029 1051 1058 1095 1108 1166 1182 1185 1234 1288 1315 1322 1324 1341 1385 1394 1425 1447 1456 1460 1463 1483 1572 1574 1602 1604 1606 3076 3078 3098 3101 3138 3140 3163 3173 3439 3441 3462 3500 3500 3714 3719 3724 3792 3796 3801", "B3LYP-D4_atoms_Å": "Ru 0.000 0.000 0.000; N -1.496 -0.489 1.343; C -2.706 0.368 1.168; C -2.249 1.741 0.714; N -1.244 1.609 -0.389; C -1.779 1.496 -1.784; C -2.097 0.048 -2.103; N -0.940 -0.788 -1.665; H -1.116 -0.372 2.289; H -1.756 -1.480 1.271; H -3.358 -0.112 0.429; H -3.259 0.437 2.114; H -1.739 2.261 1.537; H -3.095 2.357 0.379; H -0.671 2.460 -0.365; H -0.986 1.865 -2.451; H -2.663 2.138 -1.901; H -2.269 -0.083 -3.180; H -2.990 -0.302 -1.572; H -1.248 -1.753 -1.497; H -0.244 -0.849 -2.417; O 1.172 -1.718 0.380; O 1.540 0.614 -1.311; O 0.999 0.909 1.621; H 0.977 -2.244 1.174; H 1.348 1.328 -1.943; H 1.952 1.068 1.510; H 1.307 -2.348 -0.348; H 2.395 0.827 -0.898; H 0.620 1.718 2.007", "forms_compared_with_outer_waters": {"about": "Each is from its own search, and as DFT left it. Their free energies are by ωB97M-V and the learned potential's vibrations, and are unsure by about 10 kJ/mol. ", "forms": [{"form": "[Ru(C₄H₁₃N₃)(H₂O)₃]³⁺", "spin": "doublet", "shape": "octahedral", "donors": {"amine N (like atom 1) of C₄H₁₃N₃": 2, "amine N (like atom 2) of C₄H₁₃N₃": 1, "H₂O": 3}, "free_energy_kJ_per_mol": 0}, {"form": "[Ru(C₄H₁₄N₃)(OH)(H₂O)₃]³⁺", "spin": "doublet", "shape": "octahedral", "donors": {"amine N (like atom 1) of C₄H₁₄N₃": 1, "amine N (like atom 2) of C₄H₁₄N₃": 1, "H₂O": 3, "OH": 1}, "the_ligands'_movable_protons_are_on": {"amine N (like atom 1)": 1}, "free_energy_kJ_per_mol": 28}]}, "its_clusters_with_outer_waters": [{"hydrogen_bonds_given_to_the_outer_waters": 9, "hydrogen_bonds_taken_from_them": 2, "ωB97M-V_charge_on_them_e": 0.63, "B3LYP-D4_bonds_to_the_centre_Å": {"amine N (like atom 1) of C₄H₁₃N₃": [2.079, 2.081], "amine N (like atom 2) of C₄H₁₃N₃": [2.081], "H₂O": [2.073, 2.119, 2.12]}, "ωB97M-V_chemical_potential_less_that_with_no_outer_waters_kJ_per_mol": -55.6}], "the_first_cluster's_B3LYP-D4_atoms_Å": "Ru 0.000 0.000 0.000; N -1.445 0.120 1.493; C -2.481 1.146 1.193; C -1.832 2.257 0.389; N -1.010 1.675 -0.712; C -1.745 1.331 -1.967; C -2.277 -0.090 -1.893; N -1.179 -0.970 -1.411; H -0.963 0.368 2.361; H -1.894 -0.793 1.671; H -3.291 0.664 0.633; H -2.908 1.540 2.126; H -1.146 2.833 1.026; H -2.584 2.945 -0.024; H -0.292 2.380 -0.951; H -1.025 1.418 -2.790; H -2.558 2.052 -2.138; H -2.627 -0.422 -2.881; H -3.117 -0.177 -1.194; H -1.557 -1.863 -1.057; H -0.579 -1.223 -2.201; O 0.816 -1.752 0.750; O 1.497 -0.020 -1.499; O 1.159 1.131 1.368; H 0.534 -2.051 1.662; H 1.428 0.664 -2.232; H 1.977 1.566 1.012; H 0.840 -2.561 0.150; H 2.442 0.010 -1.182; H 1.400 0.641 2.205; O 3.248 2.384 0.255; H 3.727 1.598 -0.105; H 3.874 2.855 0.826; O -0.008 -2.442 3.171; H -0.954 -2.584 2.908; H 0.315 -3.293 3.504; O 0.968 -3.860 -0.790; H 1.222 -3.435 -1.649; H 1.793 -4.270 -0.446; O 1.221 3.525 -1.248; H 1.247 4.493 -1.263; H 1.990 3.237 -0.703; O 4.050 -0.012 -0.688; H 4.708 -0.230 -1.364; H 4.037 -0.770 -0.039; O -1.766 -3.712 -0.382; H -0.821 -3.952 -0.514; H -2.283 -4.412 -0.806; O 1.606 -2.412 -2.992; H 1.661 -1.550 -2.524; H 2.489 -2.559 -3.365; O 1.588 -0.185 3.638; H 1.009 -0.976 3.572; H 2.487 -0.539 3.712; O 1.388 1.840 -3.361; H 2.236 1.922 -3.823; H 1.363 2.596 -2.722; O 3.625 -1.937 1.121; H 2.660 -1.767 1.102; H 3.696 -2.864 0.807; O -2.428 -2.605 2.013; H -3.247 -2.968 2.382; H -2.258 -3.093 1.169; O 3.454 -4.623 0.227; H 4.084 -4.939 -0.441; H 3.501 -5.279 0.941"}], "run_times": ["a search by a learned potential (OrbMol-v2, with a cheap continuum), with single points by B3LYP-D4 in C-PCM water in PySCF, 4 runs (3 to 20 atoms): 18 to 195 s each on 8 vCPUs (AMD EPYC).", "relaxation of the likeliest forms by B3LYP-D4 in C-PCM water, in PySCF, 3 runs (19 to 20 atoms): 270 to 863 s each on 8 vCPUs (AMD EPYC).", "a search by a learned potential (OrbMol-v2, with a cheap continuum), with single points and forces by B3LYP-D4 in C-PCM water in PySCF (19 atoms): 160 s on 8 vCPUs (Intel Xeon).", "relaxation of the likeliest forms by B3LYP-D4 in C-PCM water, in PySCF (3 atoms): 17 s on 4 vCPUs (AMD EPYC).", "vibrations by B3LYP-D4 in C-PCM water, in PySCF (3 atoms): 5 s on 4 vCPUs (AMD EPYC).", "def2-TZVPD single points in PySCF, in four functionals in SMD water, and in ωB97M-V also in C-PCM and a vacuum, 11 runs (3 to 30 atoms): 11 to 1,566 s each on 4 vCPUs (AMD EPYC, Intel Xeon).", "vibrations by B3LYP-D4 in C-PCM water, in PySCF, 3 runs (19 to 30 atoms): 150 to 1,770 s each on 16 vCPUs (AMD EPYC).", "a search of outer waters by a learned potential (OrbMol-v2, with a cheap continuum), 8 runs (55 to 69 atoms): 591 to 1,575 s each on 32 vCPUs (AMD EPYC, Intel Xeon).", "relaxation with outer waters by B3LYP-D4 in C-PCM water, in PySCF, 6 runs (55 to 56 atoms): 535 to 1,447 s each on 16 vCPUs (AMD EPYC, Intel Xeon).", "vibrations with outer waters by B3LYP-D4 in C-PCM water, in PySCF, 20 runs (55 to 66 atoms): 1,477 to 3,719 s each on 32 vCPUs (AMD EPYC, Intel Xeon).", "def2-TZVPD single points in PySCF, in three functionals in SMD water, 6 runs (55 to 56 atoms): 849 to 2,246 s each on 16 vCPUs (AMD EPYC, Intel Xeon).", "a search by a learned potential (OrbMol-v2, with a cheap continuum), with single points and forces by B3LYP-D4 in C-PCM water in PySCF (36 atoms): 1,227 s on 16 vCPUs (AMD EPYC).", "relaxation of the likeliest forms by B3LYP-D4 in C-PCM water, in PySCF (36 atoms): 3,269 s on 16 vCPUs (AMD EPYC).", "def2-TZVPD single points in PySCF, in four functionals in SMD water, and in ωB97M-V also in C-PCM and a vacuum, 2 runs (33 atoms): 1,319 to 1,398 s each on 8 vCPUs (AMD EPYC).", "vibrations by B3LYP-D4 in C-PCM water, in PySCF (33 atoms): 1,597 s on 32 vCPUs (Intel Xeon).", "relaxation with outer waters by B3LYP-D4 in C-PCM water, in PySCF, 2 runs (66 to 69 atoms): 1,564 to 1,811 s each on 32 vCPUs (AMD EPYC).", "def2-TZVPD single points in PySCF, in three functionals in SMD water, 2 runs (66 to 69 atoms): 1,463 to 2,041 s each on 32 vCPUs (AMD EPYC)."]}